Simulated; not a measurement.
{"material": "amorphous SiO₂/largely crystalline HfO₂ with an oxide layer of 50% B and 50% Pa, at 3.6×10¹⁴ cations/cm²", "family": "thinner and thicker dipole layers between amorphous silica and largely crystalline hafnia", "design": {"dopant": "Pa", "codopant": "B", "share": 50, "cations": 4}, "added_cations_1e14_per_cm2": {"B": 1.81, "Pa": 1.81}, "method": "Learned potentials made this structure. NEP89 quenched the two films, and PET-MAD relaxed them, and then, with every mass set to 25 u, melted the middle of the stack at 5000 K, held it at 3200 K for 4.5 ps, cooled it to 1400 K in 9 ps and then to 100 K, and relaxed it. r²SCAN at 500 eV (PAW, Γ point, dipole correction) then relaxed it for up to 12 steps, towards 0.12 eV/Å. Atoms tagged 0 stayed where the potentials put them, and those tagged 2 moved as one body. The undoped stacks' and crystalline oxides' values were calculated beforehand in the DFT code, with the same PAW files. A threshold shift is the vacuum step of a blank, which is the same stack with a layer of HfO₂, less this stack's. The blank's layer has as many cations as this one. What HSE06 adds to the blank is taken from a blank with eight. No cell was tested for whether bonds still join the silica to the hafnia.", "check_against_measurements": "At this dose the method failed its check. With La, Al and Y, mean shifts from the blank were 0.165 V off, where predicting no shift gives 0.166, though the three came out in the measured order. From the stack with no layer, which wasn't the check's zero, they were 0.05 V off. The measured values were interpolated or scaled from other doses, and the other elements and quantities are unchecked at this one. No measured shift was compared for B. No measured shift was compared for Pa.", "limits": "There is no silicon channel, gate metal or fixed charge, and the layer was put at the interface by hand. The potentials have no explicit long-range electrostatics. PET-MAD's energies favour large dipoles more than r²SCAN's do, so it probably exaggerates differences between layers. The slab's free faces can set its gap. The melt's height is fixed by an assumed volume for each oxide, which the added thickness mostly repeats.", "note": "This is one small glass. Its step scatters from glass to glass by 0.6 to 1.2 V, depending on the layer, so only the mean of many is a prediction. A state's shares are as the DFT code divides it among the atoms, and another division would give other shares.", "zero_of_the_shifts": "The blank only adds HfO₂ to HfO₂, which should shift nothing, yet its vacuum step lies 0.21 ± 0.05 V from that of the stack with no layer, for an unknown cause. So the zero of these shifts is unsure by about that much, and those from the blank were mostly more negative than the measured ones.", "threshold_shift_of_all_cells_V": {"mean": -0.231, "standard_error": 0.065, "cells": 126, "mean_from_the_stack_with_no_layer": -0.014}, "r2SCAN": {"vacuum_step_hafnia_less_silica_eV": -1.89, "slab_gap_eV": 2.913, "highest_filled_state_shares": {"O": 0.95, "Si": 0.0, "Hf": 0.04, "B": 0.0, "Pa": 0.01}, "lowest_empty_state_shares": {"O": 0.11, "Si": 0.0, "Hf": 0.01, "B": 0.0, "Pa": 0.88}, "threshold_shift_V": 0.038, "largest_force_left_eV_per_angstrom": 0.172, "dopants": {"B": {"effective_coordination_number": 2.98, "oxygen_bond_angstrom": 1.374, "share_of_its_oxygens_on_Si": 0.17, "share_of_its_oxygens_on_Hf": 0.67}, "Pa": {"effective_coordination_number": 5.13, "oxygen_bond_angstrom": 2.16, "share_of_its_oxygens_on_Si": 0.11, "share_of_its_oxygens_on_Hf": 0.78}}, "Si_O_Si_bridges": 44, "oxygens_on_one_Si": 8, "O_O_bonds": 0}, "structure_from_the_learned_potentials": {"cell_angstrom": [10.5, 10.5, 28.0], "elements": "O O O O Si O Si O O O O O Si O O Si Si Si O Si Si O O O Si O Si O O Si O O O Si O O O O O Si Si O O Si O O O O O Si Si O O O O O O Si Si O Si O O O Si Si O O Si O O Si O O Hf Hf O O O O O O O O O Hf Hf O Hf O Hf Hf Hf Hf O O Hf O Hf O O O O O O O O Hf Hf O Hf Hf Hf O O O Hf O O O O O O Hf O Hf O O O O O O Hf Hf O O O Hf O O O O Hf Hf O B O O O O O Pa O B O Pa", "tags": "101100001101111010111001000011101101111100010001011101000000111001010010112112121122211212111222212212111212222211222221211211111212212111122212111111111111", "positions_angstrom": [[3.837, 7.928, 10.506], [8.443, 6.073, 7.907], [6.364, 5.314, 12.175], [5.067, 10.093, 11.764], [9.724, 2.888, 8.389], [2.887, 0.908, 8.093], [4.263, 3.494, 7.061], [10.034, 6.24, 5.897], [0.879, 9.188, 10.157], [3.277, 1.382, 13.538], [4.219, 4.968, 6.394], [9.202, 6.358, 10.605], [3.701, 1.724, 9.266], [6.089, 6.927, 9.857], [0.136, 4.82, 12.072], [7.697, 0.242, 5.918], [3.569, 2.492, 12.357], [8.454, 5.959, 6.274], [6.668, 1.611, 10.781], [1.02, 3.913, 13.072], [6.195, 5.457, 10.574], [3.634, 6.554, 8.256], [2.22, 6.694, 6.091], [2.552, 3.732, 12.552], [1.938, 1.7, 7.007], [7.77, 4.581, 5.684], [6.352, 8.117, 6.178], [4.83, 7.526, 6.034], [7.387, 4.664, 9.795], [5.854, 0.27, 10.508], [7.871, 3.274, 12.156], [3.028, 2.708, 6.305], [8.928, 8.794, 9.018], [8.799, 5.406, 9.345], [8.655, 2.882, 7.201], [9.092, 2.136, 9.767], [4.795, 7.848, 13.066], [1.042, 4.733, 14.477], [3.298, 1.906, 10.838], [8.196, 1.996, 11.157], [7.491, 9.409, 8.561], [9.236, 10.458, 5.475], [0.541, 7.594, 7.992], [1.132, 8.933, 11.754], [6.641, 9.567, 5.446], [3.904, 3.24, 8.653], [10.012, 4.357, 9.023], [6.845, 9.649, 9.986], [6.643, 8.289, 7.761], [4.443, 6.714, 9.65], [6.502, 3.833, 12.828], [2.645, 9.21, 12.252], [7.672, 0.173, 7.552], [0.345, 9.966, 12.649], [0.144, 10.117, 7.76], [0.609, 8.67, 5.591], [5.844, 3.1, 6.89], [0.024, 8.908, 8.84], [0.727, 7.261, 6.392], [7.322, 1.73, 5.366], [10.006, 6.31, 12.051], [0.369, 2.456, 13.288], [4.577, 5.201, 10.309], [1.306, 0.767, 5.835], [0.179, 10.134, 6.129], [4.129, 8.729, 11.903], [0.671, 2.4, 7.808], [9.132, 6.659, 13.388], [3.73, 6.478, 6.658], [7.495, 7.1, 5.632], [4.925, 0.681, 9.275], [7.357, 3.101, 6.273], [6.627, 3.925, 14.442], [8.239, 1.377, 14.919], [7.42, 7.149, 22.206], [3.697, 6.508, 17.557], [9.753, 9.267, 14.941], [8.567, 1.9, 22.634], [7.546, 2.805, 17.599], [8.894, 3.651, 20.821], [7.323, 0.222, 17.01], [8.683, 7.164, 17.234], [3.317, 5.396, 22.631], [0.92, 3.647, 20.628], [0.88, 8.899, 22.586], [9.07, 1.476, 16.86], [9.002, 3.848, 18.596], [8.569, 8.898, 22.634], [5.859, 3.703, 18.317], [6.168, 3.652, 20.621], [2.207, 9.696, 19.012], [9.941, 0.781, 13.739], [0.345, 7.139, 18.004], [7.42, 3.649, 22.207], [3.323, 8.903, 22.63], [6.127, 8.901, 22.575], [4.759, 8.902, 21.1], [8.707, 0.871, 12.169], [10.011, 8.9, 21.112], [3.322, 1.9, 22.63], [5.135, 2.959, 12.557], [3.639, 3.649, 20.813], [0.185, 8.932, 18.908], [3.751, 6.516, 15.623], [1.664, 9.384, 15.245], [3.643, 7.15, 20.821], [5.653, 4.557, 16.512], [4.759, 1.901, 21.1], [7.422, 0.148, 22.207], [0.878, 1.901, 22.588], [10.01, 1.9, 21.113], [2.172, 3.648, 22.21], [6.028, 10.421, 18.574], [9.882, 3.558, 16.795], [8.892, 7.153, 20.815], [6.122, 5.4, 22.578], [2.172, 7.149, 22.211], [6.169, 7.148, 20.619], [0.921, 7.152, 20.627], [0.716, 7.387, 12.008], [3.642, 0.152, 20.814], [7.368, 5.082, 18.793], [4.62, 9.557, 15.411], [2.177, 0.149, 22.212], [7.311, 8.997, 19.038], [5.221, 7.643, 14.978], [1.802, 5.535, 17.471], [9.664, 1.922, 18.882], [5.186, 1.843, 18.94], [0.875, 5.404, 22.579], [4.626, 5.297, 18.927], [8.565, 5.402, 22.63], [4.756, 5.399, 21.102], [1.242, 4.08, 16.258], [6.126, 1.902, 22.574], [4.406, 9.291, 18.991], [10.059, 5.52, 18.99], [8.648, 7.476, 15.139], [2.406, 0.452, 17.639], [8.895, 0.149, 20.821], [0.921, 0.148, 20.631], [6.17, 0.149, 20.621], [7.078, 7.142, 18.502], [10.006, 5.403, 21.106], [6.796, 6.193, 15.165], [0.483, 8.762, 15.365], [5.045, 1.517, 15.891], [5.567, 7.463, 17.286], [7.107, 8.778, 14.824], [2.341, 7.923, 18.069], [2.647, 2.768, 16.16], [2.733, 0.77, 15.544], [0.23, 1.162, 15.778], [6.356, 4.878, 15.397], [0.3, 7.499, 15.946], [6.322, 0.358, 14.994]]}, "structure_after_r2SCAN": {"cell_angstrom": [10.5, 10.5, 28.0], "elements": "O O O O Si O Si O O O O O Si O O Si Si Si O Si Si O O O Si O Si O O Si O O O Si O O O O O Si Si O O Si O O O O O Si Si O O O O O O Si Si O Si O O O Si Si O O Si O O Si O O Hf Hf O O O O O O O O O Hf Hf O Hf O Hf Hf Hf Hf O O Hf O Hf O O O O O O O O Hf Hf O Hf Hf Hf O O O Hf O O O O O O Hf O Hf O O O O O O Hf Hf O O O Hf O O O O Hf Hf O B O O O O O Pa O B O Pa", "tags": "101100001101111010111001000011101101111100010001011101000000111001010010112112121122211212111222212212111212222211222221211211111212212111122212111111111111", "positions_angstrom": [[3.923, 8.093, 10.292], [8.443, 6.073, 7.907], [6.49, 5.299, 12.116], [5.103, 10.118, 11.773], [9.724, 2.888, 8.389], [2.887, 0.908, 8.093], [4.263, 3.494, 7.061], [10.034, 6.24, 5.897], [0.909, 9.211, 10.134], [3.5, 1.444, 13.527], [4.219, 4.968, 6.394], [9.19, 6.393, 10.546], [3.706, 1.721, 9.249], [6.141, 6.922, 9.806], [0.285, 4.946, 11.906], [7.697, 0.242, 5.918], [3.658, 2.54, 12.308], [8.454, 5.959, 6.274], [6.648, 1.649, 10.673], [1.034, 3.923, 12.894], [6.218, 5.464, 10.534], [3.634, 6.554, 8.256], [2.22, 6.694, 6.091], [2.613, 3.75, 12.536], [1.938, 1.7, 7.007], [7.77, 4.581, 5.684], [6.352, 8.117, 6.178], [4.83, 7.526, 6.034], [7.39, 4.631, 9.759], [5.854, 0.279, 10.474], [7.971, 3.185, 12.108], [3.028, 2.708, 6.305], [8.93, 8.805, 9.037], [8.797, 5.398, 9.324], [8.655, 2.882, 7.201], [9.118, 2.094, 9.715], [4.86, 7.644, 12.733], [0.898, 4.605, 14.363], [3.33, 1.908, 10.83], [8.193, 1.939, 11.048], [7.491, 9.409, 8.561], [9.236, 10.458, 5.475], [0.541, 7.594, 7.992], [1.169, 9.006, 11.726], [6.641, 9.567, 5.446], [3.904, 3.24, 8.653], [10.012, 4.357, 9.023], [6.84, 9.647, 9.987], [6.643, 8.289, 7.761], [4.492, 6.758, 9.603], [6.618, 3.814, 12.741], [2.703, 9.124, 12.211], [7.672, 0.173, 7.552], [0.536, 10.18, 12.582], [0.144, 10.117, 7.76], [0.609, 8.67, 5.591], [5.844, 3.1, 6.89], [0.024, 8.908, 8.84], [0.727, 7.261, 6.392], [7.322, 1.73, 5.366], [9.996, 6.357, 11.976], [0.329, 2.478, 12.932], [4.583, 5.267, 10.332], [1.306, 0.767, 5.835], [0.179, 10.134, 6.129], [4.182, 8.722, 11.768], [0.671, 2.4, 7.808], [9.04, 6.569, 13.275], [3.73, 6.478, 6.658], [7.495, 7.1, 5.632], [4.902, 0.645, 9.253], [7.357, 3.101, 6.273], [6.729, 3.889, 14.354], [8.01, 1.346, 14.608], [7.055, 7.242, 21.857], [3.289, 6.5, 17.161], [9.565, 9.365, 14.669], [8.202, 1.992, 22.285], [7.144, 2.743, 17.415], [8.529, 3.743, 20.472], [7.185, 0.204, 16.657], [8.406, 7.24, 16.988], [2.952, 5.488, 22.283], [0.555, 3.739, 20.28], [0.516, 8.991, 22.238], [8.784, 1.567, 16.593], [8.593, 3.941, 18.282], [8.204, 8.99, 22.286], [5.472, 3.777, 18.012], [5.803, 3.744, 20.273], [1.861, 9.727, 18.73], [9.854, 0.864, 13.524], [0.034, 7.161, 17.732], [7.055, 3.742, 21.859], [2.958, 8.995, 22.282], [5.762, 8.993, 22.227], [4.394, 8.994, 20.752], [8.65, 0.71, 11.966], [9.646, 8.992, 20.763], [2.957, 1.992, 22.281], [5.223, 3.005, 12.448], [3.274, 3.742, 20.464], [-0.153, 8.982, 18.567], [3.424, 6.595, 15.232], [1.435, 9.481, 15.163], [3.278, 7.243, 20.472], [5.329, 4.534, 16.15], [4.394, 1.994, 20.752], [7.058, 0.241, 21.859], [0.513, 1.994, 22.24], [9.646, 1.993, 20.764], [1.808, 3.741, 21.862], [5.594, 10.63, 18.14], [9.406, 3.664, 16.472], [8.527, 7.245, 20.467], [5.757, 5.493, 22.229], [1.808, 7.242, 21.863], [5.804, 7.241, 20.271], [0.556, 7.245, 20.278], [0.59, 7.542, 12.067], [3.277, 0.245, 20.465], [6.98, 5.169, 18.415], [4.461, 9.528, 14.771], [1.812, 0.242, 21.864], [6.847, 9.125, 18.618], [5.025, 7.56, 14.698], [1.452, 5.461, 17.133], [9.386, 2.022, 18.55], [4.73, 1.981, 18.679], [0.51, 5.496, 22.231], [4.239, 5.358, 18.574], [8.2, 5.495, 22.282], [4.391, 5.492, 20.754], [0.906, 3.846, 16.086], [5.762, 1.995, 22.226], [4.049, 9.412, 18.628], [9.707, 5.563, 18.673], [8.465, 7.501, 14.92], [1.986, 0.532, 17.421], [8.53, 0.242, 20.473], [0.556, 0.241, 20.283], [5.805, 0.241, 20.272], [6.709, 7.27, 18.183], [9.642, 5.495, 20.758], [6.639, 6.18, 14.971], [0.256, 8.84, 15.153], [4.782, 0.938, 16.259], [5.196, 7.478, 16.94], [6.923, 8.775, 14.586], [2.021, 7.931, 17.765], [2.536, 2.76, 15.967], [2.619, 0.776, 15.402], [0.065, 1.484, 15.549], [6.228, 4.862, 15.19], [0.046, 7.563, 15.681], [6.166, 0.282, 14.738]]}, "run_times": ["melt and quench of 2 cells with the learned potential PET-MAD, 64 runs (156 atoms): 2,902 to 4,770 s each on 4 vCPUs (AMD EPYC).", "r²SCAN relaxation, 127 runs (156 atoms): 248 to 3,036 s each on 16 vCPUs (AMD EPYC, Intel Xeon).", "HSE06 single point, 4 runs (156 atoms): 382 to 562 s each on 16 vCPUs (AMD EPYC)."]}